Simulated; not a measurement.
{"formula": "V2Ni9Al", "space_group": "P4/mmm", "property": "altermagnetism and spin splitting", "method": {"name": "r²SCAN", "program": "dft", "known_error": "Its classing of a given order agreed with a second analysis for all 137 antiferromagnets in our tests, so it is as sure as the calculated order and structure."}, "notes": ["The remaining notes are on the crystal's structure and ground state.", "r²SCAN can give a metal moments that are too large, or that the real one lacks, and can choose the wrong order."], "caution": "The crystal's structure or ground state is in some doubt; see the notes after the results.", "structure": {"cell": {"a": 3.518, "c": 10.571}, "sites": [["V", "2g", 0, 0, 0.3301], ["Ni", "1c", 0.5, 0.5, 0], ["Ni", "2e", 0, 0.5, 0.5], ["Ni", "2h", 0.5, 0.5, 0.3348], ["Ni", "4i", 0, 0.5, 0.17], ["Al", "1a", 0, 0, 0]], "relaxed_in": "r²SCAN", "starting_structure": "a calculated one from the Alexandria database"}, "values": {"is_altermagnet": false, "largest_spin_moment_within_a_sphere_μB": 0.53}, "ground_state": {"method": "r²SCAN", "program": "dft", "energy_above_hull_meV_per_atom": 24, "magnetic_order": "antiferromagnetic", "kind_of_order_is_decided_in_this_method": false}, "notes_on_the_results": {"notes": ["In the calculated order, spins are opposed in all of the V–V pairs at 3.52 Å and in all at 3.59 Å. The real crystal's pattern can be another.", "It isn't an altermagnet, since a translation takes one spin's atoms to the other's, which makes the two spins' bands the same at every k-point. None of the orders that were searched is one.", "The remaining notes are on the crystal's structure and ground state.", "The magnetic order is undecided, since the lowest states are too close to rank with confidence."]}}